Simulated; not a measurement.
{"formula": "Sc5RuGa4", "space_group": "P4/mmm", "property": "relaxed structure and formation energy", "method": {"name": "r²SCAN", "program": "dft", "known_error": "On alloys and other crystals with few anions or none in our tests, it missed measured formation enthalpies by 0.05 eV per atom and volumes by 1.5% on average. Its competing phases and elements may have used any of our builds. Put on one zero, their energies agreed within 0.13 meV per atom in nine of ten, but about one magnetic run in fifty ended in another state."}, "notes": ["A learned potential took the relaxation's first steps, and DFT finished it. No distortion of lower symmetry was looked for, except any that an order of spins or orbitals brings, so the crystal may be unstable against one.", "The hull is built from a list of measured and predicted phases of these elements, in the same method. Most of those were relaxed by a learned potential and then loosely by DFT, which in a few left the potential's cell as it was.", "In our tests the cohesive energies of 22 transition metals missed by 0.4 eV per atom on average, and a compound carries its elements' errors in proportion.", "The states at the Fermi level are averaged over about 0.1 eV.", "A label such as Sc1 counts that element's sites, in the structure's order.", "The formation energy is relative to hcp Sc (ferromagnetic in r²SCAN, unlike the real metal; the moments lower that metal by about 40 meV per Sc atom), hcp Ru and α-Ga.", "Our list of phases has no other structure of this formula, so none was compared."], "structure": {"cell": {"a": 3.294, "c": 16.748}, "sites": [["Sc", "1a", 0, 0, 0], ["Sc", "2g", 0, 0, 0.2065], ["Sc", "2g", 0, 0, 0.4102], ["Ru", "1d", 0.5, 0.5, 0.5], ["Ga", "2h", 0.5, 0.5, 0.1036], ["Ga", "2h", 0.5, 0.5, 0.31]], "relaxed_in": "r²SCAN", "before_relaxation": {"source": "a calculated one from the Alexandria database", "space_group": "P4/mmm", "cell": {"a": 3.313, "c": 16.785}, "sites": [["Sc", "1a", 0, 0, 0], ["Sc", "2g", 0, 0, 0.2054], ["Sc", "2g", 0, 0, 0.4095], ["Ru", "1d", 0.5, 0.5, 0.5], ["Ga", "2h", 0.5, 0.5, 0.1029], ["Ga", "2h", 0.5, 0.5, 0.3083]]}}, "values": {"formation_energy_eV_per_atom": -0.674, "energy_above_hull_meV_per_atom": 20, "cohesive_energy_eV_per_atom": 4.45, "band_gap_eV": 0.0, "states_at_fermi_level_per_eV_per_atom": 0.39, "unenhanced_sommerfeld_coefficient_mJ_per_K2_per_mol_of_atoms": 0.91, "density_g_per_cm3": 5.53, "volume_Å3_per_atom": 18.17, "magnetic_order": "none", "dimensions_of_bonding": 3, "is_polar": false, "nearest_neighbours_Å": {"Sc–Ru": 2.77, "Sc–Ga": 2.87}, "neighbours": {"Sc1": "8 Ga at 2.90 Å and 6 Sc (4 at 3.29 and 2 at 3.46 Å)", "Sc2": "8 Ga at 2.90 Å and 6 Sc (4 at 3.29, 1 at 3.41 and 1 at 3.46 Å)", "Sc3": "4 Ru at 2.77 Å, 4 Ga at 2.87 Å and 6 Sc (1 at 3.01, 4 at 3.29 and 1 at 3.41 Å)", "Ru": "8 Sc at 2.77 Å and 2 Ga at 3.18 Å", "Ga1": "8 Sc at 2.90 Å and 4 Ga at 3.29 Å", "Ga2": "8 Sc (4 at 2.87 and 4 at 2.90 Å), 1 Ru at 3.18 Å and 4 Ga at 3.29 Å"}, "shortest_distances_of_other_pairs_Å": {"Ru–Ru": 3.29}, "lowest_mixture_of_other_formulas": [{"formula": "Sc3RuGa2", "space_group": "P4/mmm", "share_of_atoms": 0.6, "formation_energy_eV_per_atom": -0.701, "structure_is_from": "OQMD"}, {"formula": "ScGa", "space_group": "Cmcm", "share_of_atoms": 0.4, "formation_energy_eV_per_atom": -0.683, "structure_is_from": "the Materials Project"}], "energy_above_that_mixture_meV_per_atom": 20}, "notes_on_the_results": {"notes": ["The relaxed crystal is itself among the listed phases, one from Alexandria.", "No lower state came from starting with parallel or opposed spins."]}, "run_times": {"relaxation_and_ground_state": ["The learned potential PET-MAD, first guess at the structure, which DFT may not use (10 atoms): 10 s on 4 vCPUs (Intel Xeon).", "r²SCAN single point, 7 runs (10 atoms): from 12 s (50 k-points, spin-polarised) to 21 s (256 k-points, spin-polarised, light settings) on 4 vCPUs (AMD EPYC), summing to 2.0 min.", "r²SCAN single point, 4 runs (20 atoms, 128 k-points, spin-polarised, light settings): 12 to 20 s each on 16 vCPUs (AMD EPYC), summing to 59 s.", "r²SCAN relaxation (10 atoms, 256 k-points, 5 steps): 10 s on 16 vCPUs (AMD EPYC).", "r²SCAN single point with band energies (10 atoms, 288 k-points, bands at 141 k-points): 11 s on 16 vCPUs (AMD EPYC).", "Together these used 30 vCPU-minutes."]}}